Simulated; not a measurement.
{"formula": "Cu2GaSeS2", "space_group": "Cc", "property": "plasma frequency and Fermi velocity", "method": {"name": "r²SCAN", "program": "The DFT code and BoltzTraP2 26.3.1", "known_error": "In our tests on 28 metals, its plasma frequencies missed the measured ones by 13% in the median and were mostly too high, most of all in the magnets Fe and FeSn, at 1.7 and 2.6 times the measured."}, "notes": ["BoltzTraP2 interpolated the bands from 282 irreducible k-points. The sums over the Fermi surface are at 300 K, without spin–orbit coupling. The plasma frequency is Drude's, unscreened. All electrons are taken to have one mean free path λ, which isn't calculated. Correlations that make electrons heavier are left out."], "structure": {"cell": {"a": 6.576, "b": 11.337, "c": 6.534, "beta": 109.26}, "sites": [["Cu", "4a", 0, 0.0822, 0], ["Cu", "4a", 0.0356, 0.2401, 0.5024], ["Ga", "4a", 0.0379, 0.4084, 0.0232], ["Se", "4a", 0.3942, 0.0871, 0.1303], ["S", "4a", 0.3989, 0.2535, 0.6363], ["S", "4a", 0.4035, 0.416, 0.1353]], "relaxed_in": "r²SCAN", "starting_structure": "a calculated one from the Open Quantum Materials Database"}, "values": {"plasma_frequency_eV": 2.72, "rms_fermi_velocity_1e5_m_per_s": 3.37, "resistivity_times_mean_free_path_1e-16_ohm_m2": 24.1, "lowest_plasma_frequency_eV": 2.39, "highest_plasma_frequency_eV": 3.13, "resistivity_times_mean_free_path_along_best_axis_1e-16_ohm_m2": 18.3, "resistivity_times_mean_free_path_along_worst_axis_1e-16_ohm_m2": 31.2}, "ground_state": {"method": "r²SCAN", "program": "dft", "energy_above_hull_meV_per_atom": 1, "magnetic_order": "none"}, "notes_on_the_results": {"notes": ["The plasma frequency is 3.13 eV at 7° from c, 2.59 at 7° from the normal to the bc plane and 2.39 along b, with a root mean square of 2.72. On their own k-mesh, these sums have 0.48 states per eV and atom at the Fermi level.", "The resistivity times λ is 18.3 × 10⁻¹⁶ Ω m² at 6° from c, 26.4 at 6° from the normal to the bc plane and 31.2 along b, with a harmonic mean of 24.1."]}, "run_times": {"this_property": ["r²SCAN single point with band energies, 3 runs (12 atoms, 6×6×6 k-mesh): from 23 s (bands at 94 k-points) to 40 s (bands at 282 k-points) on 16 vCPUs (AMD EPYC), summing to 1.7 min.", "BoltzTraP2, band interpolation and Boltzmann transport, 2 runs (12 atoms, 5 bands): 3 s (94 irreducible k-points) and 3 s (282 irreducible k-points) on 4 vCPUs (AMD EPYC).", "Together these used 27 vCPU-minutes."]}}